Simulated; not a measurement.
{"formula": "TiCrB3", "space_group": "Cmcm", "property": "magnetic ground state among collinear orders", "method": {"name": "r²SCAN", "program": "dft", "known_error": "On metals of V to Ni other than oxides and halides in our tests, it told rightly whether a magnet has a net moment or is an antiferromagnet in 82 of 96, made strong magnets' net moments 14% too large on average, and gave moments to 13 of 22 that have no magnetic order. Its competing phases and elements may have used any of our builds. Put on one zero, their energies agreed within 0.13 meV per atom in nine of ten, but about one magnetic run in fifty ended in another state."}, "notes": ["The moments are spins alone, and a site's is that within a sphere whose radius is about 0.4 of its atom's shortest bond.", "r²SCAN puts the magnetic metals Cr, Fe and Co too low in energy beside many of their compounds, so one that has been made can seem unstable, most of all where that element is among its competing phases.", "Plain r²SCAN's moments in the antiferromagnetic metals that we tested were about right where the measured ones are large, but 1 to 2 μB too high where those are about 2 μB or less. Plain r²SCAN also gives moments, small or large, to many metals that have no magnetic order."], "caution": "Some of these results are doubtful; see the notes after them.", "values": {"magnetic_order": "antiferromagnetic", "kind_of_order_is_decided_in_this_method": true, "net_moment_μB_per_formula_unit": 0.0, "site_moments_μB": {"Cr": [1.38, -1.38]}, "list_of_orders": [{"order": "the ground state's order (spins opposed in half of the Cr–Cr pairs at 2.71 Å, all at 2.99 Å, all at 3.14 Å and half at 7.63 Å)", "energy_meV_per_magnetic_atom": -38}, {"order": "spins opposed in half of the Cr–Cr pairs at 2.71 Å, all at 2.99 Å, none at 3.14 Å and half at 7.63 Å", "energy_meV_per_magnetic_atom": -23}, {"order": "spins opposed in half of the Cr–Cr pairs at 2.71 Å, none at 2.99 Å, all at 3.14 Å and none at 7.63 Å (1.1 μB on Cr)", "energy_meV_per_magnetic_atom": -20}, {"order": "spins opposed in all of the Cr–Cr pairs at 2.71 Å, none at 2.99 Å, none at 3.14 Å and all at 7.63 Å", "energy_meV_per_magnetic_atom": -9.4}, {"order": "parallel spins", "energy_meV_per_magnetic_atom": 0}]}, "structure": {"cell": {"a": 3.141, "b": 18.205, "c": 2.987}, "sites": [["Ti", "4c", 0, 0.0724, 0.25], ["Cr", "4c", 0, 0.7946, 0.25], ["B", "4c", 0, 0.3791, 0.25], ["B", "4c", 0, 0.4758, 0.25], ["B", "4c", 0, 0.6723, 0.25]], "relaxed_in": "r²SCAN", "starting_structure": "a calculated one from the Alexandria database"}, "ground_state": {"method": "r²SCAN", "program": "dft", "energy_above_hull_meV_per_atom": 48}, "notes_on_the_results": {"notes": ["By their coarse meshes of k-points, the list's energies can be several meV off.", "Spins are opposed in half of the Cr–Cr pairs at 2.71 Å and in all at 2.99 Å. The spins form alternating (111) layers, 2.1 Å apart.", "This is the lowest state found from 20 collinear starts. The list's distances and energies, per Cr, are from rougher runs with fewer k-points, on one structure close to the final one. With the two compared states relaxed and with the full k-points, this state lies 28 meV per Cr below parallel spins. The list leaves out further states, from +4.0 up.", "In its magnetic order, a distortion strains the crystal by up to 0.3%, which is averaged out in the structure that is given."]}}